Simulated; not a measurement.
{"formula": "Cd4TeSeS2", "space_group": "I-42m", "property": "point defect", "of": {"defect": "Li on Cd's site"}, "method": {"name": "r²SCAN+rVV10 supercell at one k-point, searched from several starting structures in PBEsol, corrected for its size, and set against HSE06's band edges", "program": "VASP 6.6.1, with our DFT code for the band edges and the permittivity, and pydefect 0.10.1 for the correction", "known_error": "Twenty-four acceptors' levels were 0.26 eV from measured ones on average, and mostly too deep; formation energies were 0.5 eV off for Schottky and Frenkel pairs, nearly all in halides, and a like calculation of neutral oxygen vacancies was 0.8 eV off."}, "notes": ["Charges from +1 to −1 were calculated, in a supercell of 48 atoms whose images lie 11.4 Å apart. There, at one mean-value k-point, away from Γ, VASP relaxed ten defect structures with PBEsol, and then, with r²SCAN+rVV10, the best at each charge that the defect held. A relaxation stops, often at its first step in the second functional, once it is predicted to gain under 4 meV more in the first or 8 meV in the second, and that gain is counted. One that runs out of steps may have up to 50 meV left. The size correction (after Kumagai and Oba) uses a static permittivity of 9.8.", "Only the nearest neighbours are listed, so longer bonds may be left out.", "The remaining notes are on the crystal's structure and ground state.", "Without spin–orbit coupling, a narrow gap in r²SCAN+rVV10 of a compound of Sb, Te, Hg or Tl can be too wide as well as too narrow.", "With spin–orbit coupling a gap in r²SCAN+rVV10 is usually too narrow, so it needn't be nearer the real one than the gap without."], "values": {"host_band_gap_eV": 1.59, "stable_charges": [0, -1], "transition_levels": [{"charges": "0/-1", "above_valence_band_eV": 0.09, "below_conduction_band_eV": 1.5, "kind": "shallow acceptor"}], "formation_energy_with_fermi_level_at_valence_band_top_eV": {"+1": 1.67, "0": 1.28, "-1": 1.37}, "formation_energy_with_fermi_level_in_mid_gap_eV": 0.57, "growth_for_these_energies": {"favours_the_defect": "most", "chemical_potentials_from_elements_at_0_K_eV": {"Li": -2.0, "Cd": -1.03}, "in_equilibrium_with": ["the phases into which the crystal would decompose, in its place", "elemental Te", "solid CdS from the Materials Project", "solid CdTe from the Materials Project", "solid Li₂S from the Materials Project"]}}, "structure": {"cell": {"a": 6.09, "c": 12.104}, "sites": [["Cd", "8i", 0.2392, 0.2392, 0.3644], ["Te", "2a", 0, 0, 0], ["Se", "2b", 0, 0, 0.5], ["S", "4d", 0, 0.5, 0.25]], "relaxed_in": "r²SCAN+rVV10", "starting_structure": "a calculated one from the Alexandria database"}, "ground_state": {"method": "r²SCAN+rVV10", "program": "our DFT code", "energy_above_hull_meV_per_atom": 24, "magnetic_order": "none"}, "notes_on_the_results": {"notes": ["Aligned by the mean electrostatic potential, HSE06's valence-band top lies 0.28 eV below r²SCAN+rVV10's, and its conduction-band bottom 0.24 eV above r²SCAN+rVV10's, whose gap is 1.07 eV with the supercell's settings. These values leave out spin–orbit coupling, which narrows the ground state's gap by 0.14 eV. Unless it is said below, a deep level stays put while those edges move, so its depth changes by that edge's shift.", "The level (0/−1) is shallow: no deeper state of its hole was found by a search that began in PBEsol, and a hydrogen-like model with a calculated band mass of 0.65 free-electron masses binds it by roughly 0.092 eV. No positive state was found to be stable in the gap (though the crossing (+1/−1) lies only 0.15 eV inside the valence band).", "At a charge of −1, it has 2 S at 2.46 Å, 1 Se at 2.54 Å and 1 Te at 2.73 Å, where Cd had 2 S at 2.56 Å, 1 Se at 2.63 Å and 1 Te at 2.78 Å.", "At a charge of +1 it or the atoms near it can rearrange, but the best such structure that was found misses being stable by 0.40 eV where it comes nearest: it has 2 S at 2.36 to 2.39 Å, 1 Se at 2.39 Å and 1 Te at 2.59 Å, where Cd had 2 S at 2.56 Å, 1 Se at 2.63 Å and 1 Te at 2.78 Å, and lies 0.4 Å off the site, and 2 S atoms have moved 1.1 to 1.2 Å off their sites, and two S have formed a bond of 2.12 Å.", "These energies put the crystal 24 meV per atom above its competing phases of other formulas, which is within the functional's error, so it is taken as level with them, which narrows the chemical potentials' range or fixes them.", "With the Fermi level less than 0.22 eV below the conduction-band bottom its energy is below zero, so it would form until it had pushed the Fermi level back."]}, "run_times": {"this_property": ["Our DFT code, r²SCAN single point, 2 runs (8 atoms): 6 s (75 k-points) and 24 s (200 k-points) on 4 vCPUs.", "Our DFT code, r²SCAN single point with band energies, 3 runs (8 atoms, 75 k-points): from 10 s (bands at 4 k-points) to 15 s (bands at 3 k-points) on 4 vCPUs (Intel Xeon), summing to 36 s.", "Our DFT code, HSE06 single point (8 atoms, 75 k-points): 44 s on 16 vCPUs (AMD EPYC).", "Our DFT code, r²SCAN DFPT Γ-point phonons, permittivity and Born charges with their ground state (8 atoms, 5×5×5 k-mesh, 8×8×8 k-mesh for the density and further k-points of its own for the field's response): 2.3 min on 16 vCPUs (AMD EPYC).", "pydefect, finite-size charge corrections, 9 runs: 3 s each on 4 vCPUs (AMD EPYC), summing to 27 s.", "Its runs, timed or not, include those on the perfect crystal, and any on an element, but not those behind its hull of competing phases."]}}